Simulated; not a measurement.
{"formula": "TiRh", "space_group": "P4/mmm", "property": "vacancy", "of": {"defect": "Ti vacancy", "charge": 0}, "method": {"name": "r²SCAN supercell, relaxed in a fixed cell", "program": "dft", "known_error": "In 25 pure metals the vacancy's energy was 0.3 eV from the measured one on average and up to 1.1 eV off; no alloy or metallic compound was checked, and of magnetic compounds only two oxides, whose O vacancies were 0.3 and 0.9 eV too high."}, "notes": ["The remaining notes are on the crystal's structure and ground state.", "A real form can lie above another if it is made at high pressure or temperature. DFT can also misrank two forms, as r²SCAN puts rutile above anatase, and hcp Co above bcc."], "caution": "The crystal's structure or ground state is in some doubt; see the notes after the results.", "structure": {"cell": {"a": 2.945, "c": 3.395}, "sites": [["Ti", "1a", 0, 0, 0], ["Rh", "1d", 0.5, 0.5, 0.5]], "relaxed_in": "r²SCAN", "starting_structure": "a calculated one from the Materials Project"}, "values": {"formation_energy_with_its_atom_put_in_its_element_eV": null, "element_as": null, "change_of_net_moment_muB": null}, "ground_state": {"method": "r²SCAN", "program": "dft", "energy_above_hull_meV_per_atom": 24, "magnetic_order": "antiferromagnetic", "kind_of_order_is_decided_in_this_method": false}, "notes_on_the_results": {"notes": ["Its energy isn't settled. The crystal itself has a lower form, into which the defect lets it relax. With the atom put back, the supercell of 48 atoms relaxes to 24 meV per atom under the crystal, or 1.14 eV in all. There Rh has moved furthest, by 0.28 Å, and to within 0.1 Å the space group is P-1. It changes the moments of atoms over 5.4 Å away by up to 0.4 μB, so the supercell has left the crystal's magnetic state. In a supercell of 48 atoms that repeats every 9.3 Å, the calculation gave 1.57 eV for the vacancy, against ω-Ti (space group P6/mmm, lower in r²SCAN than its usual form). The vacancy is set against the supercell relaxed without it, which lies 1.14 eV under the undistorted crystal. The cell's net moment changed by 3.29 μB. A lone vacancy's energy in this crystal may be very different, so nothing here counts as a value. A learned potential (PET-OMat) finds the crystal itself ready to distort, as DFT does, so DFT started from the undistorted crystal. Other minima weren't looked for, and one may be lower.", "The remaining notes are on the crystal's structure and ground state.", "The crystal lies 24 meV per atom above another structure of this formula, one built by analogy with a form of ZrRh, in space group Cmcm.", "The magnetic order is undecided, since the lowest states are too close to rank with confidence. DFT often gives a metal weak moments that the real one lacks, so this one's may not be real."]}, "run_times": {"this_property": ["The learned potential PET-OMat, relaxations of a supercell with a vacancy (47 atoms, 1 defect position): 27 s on 16 vCPUs (AMD EPYC).", "r²SCAN relaxation in a fixed cell, 2 runs (3×3×3 k-mesh, spin-polarised): 2.7 min (48 atoms, 7 steps) and 3.7 min (47 atoms, 9 steps) on 16 vCPUs (AMD EPYC).", "r²SCAN single point, 3 runs (spin-polarised): from 30 s (4 atoms, 2,520 k-points) to 7.2 min (47 atoms, 210 k-points) on 16 vCPUs (AMD EPYC), summing to 15 min.", "r²SCAN single point (4 atoms, 324 k-points, spin-polarised): 16 s on 4 vCPUs (AMD EPYC).", "Together these used 5.7 vCPU-hours.", "Its runs, timed or not, include those on the perfect crystal, but not any shared ones behind its element's energy."]}}